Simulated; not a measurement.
{"material": "amorphous SiO₂/largely crystalline HfO₂ with an oxide layer of 75% Pr and 25% Ba", "family": "dipole layers between amorphous silica and largely crystalline hafnia", "design": {"dopant": "Ba", "codopant": "Pr", "share": 75}, "added_cations_1e14_per_cm2": {"Ba": 1.81, "Pr": 5.44}, "method": "Learned potentials made this structure. NEP89 quenched the two films, and PET-MAD relaxed them, and then, with every mass set to 25 u, melted the middle of the stack at 5000 K, held it at 3200 K for 4.5 ps, cooled it to 1400 K in 9 ps and then to 100 K, and relaxed it. r²SCAN in our DFT code at 500 eV (PAW, Γ point, dipole correction) then relaxed it for up to 12 steps, towards 0.12 eV/Å. Atoms tagged 0 stayed where the potentials put them, and those tagged 2 moved as one body. The undoped stacks' and crystalline oxides' values were calculated beforehand in our DFT code, with the same PAW files. A threshold shift is the vacuum step of a blank, which is the same stack with a layer of HfO₂, less this stack's. The learned potential is poor for open 4f shells, so it melted La in place of Pr, and only the DFT relaxation tells the two apart. There Pr is trivalent, with its 4f electrons held in the core, so their levels are left out of the gap.", "check_against_measurements": "This method missed its check: for six elements, differences between mean shifts were 0.32 V off, where 0.25 was allowed and predicting no change gives 0.44. That supports a large change's direction, and not its size. The other quantities are unchecked. No measured shift was compared for Ba. No measured shift was compared for Pr.", "limits": "There is no silicon channel, gate metal or fixed charge, and the layer was put at the interface by hand. The potentials have no explicit long-range electrostatics. PET-MAD's energies favour large dipoles more than r²SCAN's do, so it probably exaggerates differences between layers. The slab's free faces can set its gap. The melt's height is fixed by an assumed volume for each oxide, which the added thickness mostly repeats.", "note": "This is one small glass. Its step scatters from glass to glass by 0.6 to 1.2 V, depending on the layer, so only the mean of many is a prediction. A state's shares are as our DFT code divides it among the atoms, and another division would give other shares.", "caution": "Some of these results are doubtful; see the notes after them.", "zero_of_the_shifts": "The blank only adds HfO₂ to HfO₂, which should shift nothing, yet its vacuum step lies 0.26 ± 0.05 V from that of the stack with no layer, for an unknown cause. So the zero of these shifts is unsure by about that much, and those from the blank were mostly more negative than the measured ones.", "threshold_shift_of_all_cells_V": {"mean": -0.905, "standard_error": 0.081, "cells": 128, "mean_from_the_stack_with_no_layer": -0.641}, "r2SCAN": {"vacuum_step_hafnia_less_silica_eV": -1.383, "slab_gap_eV": 3.503, "highest_filled_state_shares": {"O": 0.95, "Si": 0.01, "Hf": 0.01, "Pr": 0.03, "Ba": 0.0}, "lowest_empty_state_shares": {"O": 0.42, "Si": 0.01, "Hf": 0.07, "Pr": 0.45, "Ba": 0.04}, "threshold_shift_V": 0.032, "largest_force_left_eV_per_angstrom": 0.104, "dopants": {"Ba": {"effective_coordination_number": 5.86, "oxygen_bond_angstrom": 2.795, "share_of_its_oxygens_on_Si": 0.25, "share_of_its_oxygens_on_Hf": 0.83}, "Pr": {"effective_coordination_number": 4.9, "oxygen_bond_angstrom": 2.394, "share_of_its_oxygens_on_Si": 0.5, "share_of_its_oxygens_on_Hf": 0.36}}, "Si_O_Si_bridges": 43, "oxygens_on_one_Si": 10, "O_O_bonds": 0}, "structure_from_the_learned_potentials": {"cell_angstrom": [10.5, 10.5, 29.0], "elements": "O O O O Si O O Si O Si O Si O O O O O Si Si O O Si Si Si O Si O O O Si O O O Si Si O O O Si O Si O O Si O Si O O Si O O O O O Si O O O O O O Si O Si Si O O O Si O O Si O O Hf O O O O O Hf O Hf Hf O O O Hf Hf O Hf Hf O O Hf Hf O O O O O O O O O Hf O O Hf Hf O O O O O O O Hf O O O Hf Hf Hf O Hf Hf O O O Hf O O O Hf O O O Hf O Hf O Hf O O Pr O Pr Pr O O O Ba Ba O O O O Pr Pr O Pr O", "tags": "1110101011001110101010100111111101010000011100000000000110011100111100011122121222121121222221111111221212212122121121211121112222122112211121221111111111111111111", "positions_angstrom": [[3.031, 5.488, 11.236], [7.808, 8.144, 9.61], [1.014, 0.312, 11.675], [5.884, 2.443, 5.325], [0.768, 1.908, 11.261], [0.564, 1.267, 5.24], [9.804, 2.226, 11.846], [8.22, 1.629, 8.125], [8.945, 5.946, 9.002], [4.665, 5.273, 10.791], [4.979, 0.571, 7.09], [3.121, 4.092, 7.508], [7.006, 8.495, 12.165], [0.705, 9.283, 9.61], [1.151, 8.265, 12.177], [8.508, 2.124, 5.085], [9.343, 9.322, 11.454], [9.2, 8.319, 5.702], [1.677, 8.278, 8.82], [8.0, 7.351, 5.096], [5.588, 0.991, 9.639], [5.835, 0.018, 8.343], [8.204, 8.179, 11.195], [1.862, 1.843, 8.602], [3.276, 1.653, 5.456], [4.534, 7.769, 8.86], [8.323, 2.009, 9.68], [2.918, 4.916, 8.89], [0.441, 4.892, 10.562], [1.89, 5.481, 10.047], [8.43, 4.274, 11.048], [1.321, 6.824, 9.397], [7.012, 6.582, 7.373], [9.384, 5.459, 10.48], [3.934, 6.487, 5.995], [3.197, 8.544, 9.346], [9.583, 1.3, 7.322], [5.411, 6.386, 5.3], [4.66, 1.943, 6.275], [0.157, 7.94, 5.053], [6.974, 6.236, 5.772], [4.432, 1.485, 11.944], [3.182, 1.762, 9.513], [8.369, 2.606, 11.195], [1.915, 0.639, 7.511], [9.534, 1.0, 5.718], [1.792, 3.168, 7.64], [2.84, 7.321, 5.136], [8.152, 7.243, 8.333], [7.395, 0.229, 7.937], [2.162, 9.77, 5.25], [4.149, 7.168, 7.436], [7.429, 4.682, 5.454], [3.195, 5.057, 6.22], [1.643, 8.293, 5.633], [4.806, 3.643, 10.379], [5.04, 6.529, 9.8], [9.048, 9.944, 5.451], [7.467, 2.858, 7.367], [9.808, 8.878, 17.917], [7.242, 2.274, 12.258], [6.676, 10.146, 16.493], [4.41, 3.12, 7.364], [1.981, 0.748, 5.865], [4.522, 1.981, 10.404], [0.638, 1.895, 9.632], [5.592, 8.963, 8.645], [1.936, 2.723, 11.921], [7.337, 3.072, 5.759], [9.196, 7.953, 7.305], [1.437, 8.235, 7.23], [0.46, 9.34, 11.226], [7.796, 0.688, 17.032], [0.512, 8.457, 20.279], [2.225, 0.54, 23.519], [0.473, 6.939, 23.943], [3.731, 3.068, 16.875], [2.229, 9.787, 21.935], [1.99, 8.947, 18.075], [5.726, 9.794, 21.931], [9.224, 0.542, 23.517], [5.726, 7.268, 22.132], [9.232, 9.559, 19.793], [5.725, 0.544, 23.516], [9.466, 5.475, 14.37], [0.331, 1.36, 16.86], [5.725, 2.018, 22.126], [7.353, 1.95, 18.506], [7.476, 8.381, 22.415], [7.476, 4.499, 23.888], [5.725, 5.794, 23.52], [0.477, 3.127, 22.417], [3.977, 4.498, 23.892], [0.219, 0.479, 19.813], [5.131, 4.509, 16.246], [9.018, 4.527, 19.836], [6.414, 5.873, 15.499], [5.036, 5.733, 18.056], [6.301, 3.532, 17.843], [2.698, 0.004, 16.178], [0.476, 4.497, 23.888], [9.226, 7.262, 22.122], [5.39, 1.009, 18.795], [7.479, 6.941, 23.942], [7.726, 0.445, 19.807], [7.476, 3.131, 22.414], [2.226, 7.26, 22.129], [9.168, 2.965, 18.474], [3.974, 8.379, 22.419], [0.797, 7.236, 18.255], [7.476, 9.749, 23.89], [0.474, 9.746, 23.886], [7.352, 3.224, 20.277], [2.226, 2.01, 22.128], [2.506, 1.093, 18.85], [1.025, 7.031, 16.302], [3.973, 6.94, 23.947], [5.916, 9.762, 19.729], [9.227, 2.013, 22.128], [7.5, 8.496, 20.249], [0.481, 3.511, 20.345], [2.27, 4.525, 19.805], [3.975, 3.13, 22.417], [2.143, 9.868, 19.828], [5.686, 3.443, 14.612], [0.531, 2.1, 18.662], [2.225, 5.79, 23.521], [5.725, 4.546, 21.933], [3.975, 1.69, 23.943], [3.977, 9.748, 23.892], [3.926, 1.226, 17.282], [7.474, 1.691, 23.941], [9.223, 9.79, 21.932], [2.285, 6.337, 19.218], [5.774, 4.627, 19.514], [9.226, 4.54, 21.931], [0.475, 1.688, 23.946], [7.432, 5.719, 19.662], [0.782, 9.962, 16.626], [9.908, 5.864, 18.679], [9.225, 5.793, 23.514], [4.244, 9.517, 13.776], [0.476, 8.376, 22.414], [2.228, 4.539, 21.936], [0.508, 9.567, 14.771], [3.83, 3.597, 13.134], [9.022, 6.725, 11.504], [6.184, 10.404, 13.246], [2.434, 0.309, 13.698], [5.472, 5.322, 12.167], [1.573, 3.741, 18.106], [2.422, 2.481, 14.563], [4.093, 7.92, 15.899], [7.712, 6.97, 17.334], [4.018, 3.684, 20.206], [6.169, 9.137, 17.755], [3.478, 5.227, 15.232], [7.118, 9.236, 15.257], [7.34, 4.783, 13.596], [1.607, 4.052, 15.838], [5.376, 0.52, 16.033], [10.467, 7.37, 14.01], [4.018, 9.073, 20.175]]}, "structure_after_r2SCAN": {"cell_angstrom": [10.5, 10.5, 29.0], "elements": "O O O O Si O O Si O Si O Si O O O O O Si Si O O Si Si Si O Si O O O Si O O O Si Si O O O Si O Si O O Si O Si O O Si O O O O O Si O O O O O O Si O Si Si O O O Si O O Si O O Hf O O O O O Hf O Hf Hf O O O Hf Hf O Hf Hf O O Hf Hf O O O O O O O O O Hf O O Hf Hf O O O O O O O Hf O O O Hf Hf Hf O Hf Hf O O O Hf O O O Hf O O O Hf O Hf O Hf O O Pr O Pr Pr O O O Ba Ba O O O O Pr Pr O Pr O", "tags": "1110101011001110101010100111111101010000011100000000000110011100111100011122121222121121222221111111221212212122121121211121112222122112211121221111111111111111111", "positions_angstrom": [[3.042, 5.512, 11.22], [7.82, 8.175, 9.588], [0.994, 0.388, 11.64], [5.884, 2.443, 5.325], [0.75, 1.979, 11.196], [0.564, 1.267, 5.24], [9.806, 2.308, 11.821], [8.22, 1.629, 8.125], [8.934, 5.954, 9.012], [4.677, 5.294, 10.77], [4.979, 0.571, 7.09], [3.121, 4.092, 7.508], [6.996, 8.588, 12.1], [0.719, 9.316, 9.593], [1.176, 8.336, 12.159], [8.508, 2.124, 5.085], [9.358, 9.364, 11.43], [9.2, 8.319, 5.702], [1.68, 8.288, 8.818], [8.0, 7.351, 5.096], [5.583, 0.988, 9.653], [5.835, 0.018, 8.343], [8.207, 8.239, 11.165], [1.862, 1.843, 8.602], [3.276, 1.653, 5.456], [4.532, 7.778, 8.854], [8.316, 2.035, 9.676], [2.898, 4.926, 8.881], [0.415, 4.938, 10.578], [1.879, 5.489, 10.047], [8.393, 4.324, 11.064], [1.316, 6.84, 9.406], [7.012, 6.582, 7.373], [9.365, 5.501, 10.498], [3.934, 6.487, 5.995], [3.198, 8.552, 9.345], [9.583, 1.3, 7.322], [5.411, 6.386, 5.3], [4.66, 1.943, 6.275], [0.157, 7.94, 5.053], [6.974, 6.236, 5.772], [4.398, 1.538, 11.945], [3.184, 1.749, 9.499], [8.362, 2.653, 11.178], [1.915, 0.639, 7.511], [9.534, 1.0, 5.718], [1.792, 3.168, 7.64], [2.84, 7.321, 5.136], [8.152, 7.243, 8.333], [7.395, 0.229, 7.937], [2.162, 9.77, 5.25], [4.149, 7.168, 7.436], [7.429, 4.682, 5.454], [3.195, 5.057, 6.22], [1.643, 8.293, 5.633], [4.803, 3.661, 10.356], [5.054, 6.537, 9.775], [9.048, 9.944, 5.451], [7.467, 2.858, 7.367], [9.722, 9.014, 17.668], [7.233, 2.295, 12.231], [6.616, 10.28, 16.307], [4.41, 3.12, 7.364], [1.981, 0.748, 5.865], [4.511, 2.002, 10.394], [0.597, 1.89, 9.577], [5.593, 8.966, 8.637], [1.936, 2.858, 11.71], [7.337, 3.072, 5.759], [9.196, 7.953, 7.305], [1.437, 8.235, 7.23], [0.472, 9.398, 11.201], [7.73, 0.84, 16.836], [0.411, 8.646, 20.072], [2.134, 0.74, 23.3], [0.381, 7.138, 23.724], [3.6, 3.146, 16.677], [2.137, 9.986, 21.716], [1.855, 9.11, 17.843], [5.634, 9.994, 21.712], [9.133, 0.741, 23.298], [5.634, 7.467, 21.913], [9.142, 9.706, 19.558], [5.634, 0.744, 23.296], [9.469, 5.436, 14.365], [0.276, 1.658, 16.606], [5.634, 2.217, 21.906], [7.282, 2.108, 18.308], [7.385, 8.58, 22.196], [7.384, 4.698, 23.669], [5.634, 5.993, 23.301], [0.385, 3.326, 22.198], [3.885, 4.697, 23.672], [0.104, 0.644, 19.515], [4.967, 4.589, 16.085], [8.925, 4.712, 19.614], [6.24, 6.001, 15.318], [4.805, 5.796, 17.884], [6.179, 3.655, 17.644], [2.6, 0.139, 15.972], [0.384, 4.696, 23.669], [9.134, 7.462, 21.903], [5.315, 1.146, 18.578], [7.387, 7.14, 23.723], [7.637, 0.603, 19.601], [7.385, 3.33, 22.195], [2.134, 7.459, 21.91], [9.081, 3.153, 18.254], [3.883, 8.578, 22.2], [0.728, 7.372, 17.986], [7.384, 9.948, 23.671], [0.382, 9.946, 23.666], [7.268, 3.389, 20.068], [2.134, 2.209, 21.908], [2.405, 1.242, 18.628], [0.971, 6.971, 16.067], [3.882, 7.139, 23.728], [5.83, 9.92, 19.516], [9.135, 2.212, 21.908], [7.417, 8.656, 20.038], [0.403, 3.696, 20.121], [2.194, 4.724, 19.578], [3.883, 3.33, 22.198], [2.04, 10.014, 19.601], [5.623, 3.482, 14.542], [0.459, 2.312, 18.447], [2.134, 5.99, 23.301], [5.633, 4.745, 21.714], [3.883, 1.889, 23.724], [3.885, 9.948, 23.673], [3.844, 1.328, 17.072], [7.383, 1.891, 23.721], [9.132, 9.99, 21.713], [2.157, 6.553, 19.076], [5.663, 4.759, 19.311], [9.135, 4.739, 21.712], [0.384, 1.887, 23.727], [7.319, 5.862, 19.386], [0.672, 10.226, 16.461], [9.809, 6.068, 18.49], [9.134, 5.992, 23.295], [4.22, 9.538, 13.585], [0.385, 8.576, 22.195], [2.136, 4.738, 21.717], [0.399, 9.672, 14.659], [3.735, 3.678, 13.059], [9.011, 6.782, 11.509], [6.158, 10.511, 13.1], [2.418, 0.359, 13.577], [5.479, 5.366, 12.142], [1.477, 3.976, 17.878], [2.256, 2.542, 14.36], [4.154, 7.928, 15.48], [7.636, 7.096, 17.099], [3.912, 3.832, 20.02], [6.127, 9.269, 17.56], [3.334, 5.25, 14.972], [7.083, 9.355, 15.084], [7.295, 4.754, 13.558], [1.341, 4.168, 15.588], [5.31, 0.628, 15.816], [10.425, 7.452, 13.956], [3.921, 9.245, 19.955]]}, "notes_on_the_results": {"known_limit": "Where our DFT code holds a lanthanide's 4f shell in the core, it uses pslibrary's PAW files with an added f projector. That projector was set by agreement with VASP, so a repeat in VASP isn't wholly independent. "}, "run_times": ["melt and quench of 2 cells with the learned potential PET-MAD, 64 runs (163 atoms): 4,009 to 5,451 s each on 4 vCPUs (AMD EPYC).", "r²SCAN relaxation in our DFT code, 128 runs (163 atoms): 138 to 1,197 s each on 16 vCPUs (AMD EPYC, Intel Xeon).", "HSE06 single point in our DFT code, 4 runs (163 atoms): 580 to 788 s each on 16 vCPUs (AMD EPYC)."]}